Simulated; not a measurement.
{"formula": "UTa3O10", "space_group": "Fddd", "property": "magnetic ground state among collinear orders", "method": {"name": "r²SCAN+U (U = 1 eV on uranium)", "program": "dft", "known_error": "On oxides and halides of Ce and uranium we have tested it on only two measured magnets, which are too few to give its error."}, "notes": ["The moments are spins alone, and a site's is that within a sphere whose radius is about 0.4 of its atom's shortest bond.", "A label such as O2 counts that element's sites, in the structure's order.", "The values with spin–orbit coupling rest on a further run, with no atom moved and the spins started along c. All the others leave it out. A small change in an actinide's spin doesn't show that the coupling matters little.", "The moments on uranium are the spins alone, without the orbital moment, which opposes the spin and is usually as large or larger. The real moments on uranium, and their order, may be quite different, or they may vanish.", "In our tests on UO₂, CeO₂ and CeF₃, the gap in r²SCAN+U was about 1 to 3 eV too narrow (against the measured gaps in Chen and Kaltsoyannis, J. Phys. Chem. C 126, 11426, 2022; Lukens et al., Chemical Science, 2023; and Itoh et al., Journal of Luminescence, 2009).", "With spin–orbit coupling a gap in r²SCAN+U is usually too narrow, so it needn't be nearer the real one than the gap without."], "caution": "Some of these results are doubtful; see the notes after them.", "values": {"magnetic_order": "ferromagnetic", "kind_of_order_is_decided_in_this_method": false, "net_moment_μB_per_formula_unit": 1.0, "magnetisation_T": 0.062, "site_moments_μB": {"U": 0.78, "O2": -0.04}, "with_spin_orbit": {"sizes_of_spin_moments_μB": {"U": 0.73}, "net_spin_moment_μB_per_formula_unit": 0.94}, "without_it_on_the_same_k_points": {"sizes_of_spin_moments_μB": {"U": 0.78}, "net_spin_moment_μB_per_formula_unit": 1.0}, "list_of_orders": [{"order": "parallel spins", "energy_meV_per_magnetic_atom": 0}, {"order": "spins opposed in half of the U–U pairs at 5.43 Å and 2/3 at 7.44 Å", "energy_meV_per_magnetic_atom": 0.0}, {"order": "spins opposed in all of the U–U pairs at 5.43 Å and none at 7.44 Å", "energy_meV_per_magnetic_atom": 0.0}, {"order": "spins opposed in 1/4 of the U–U pairs at 5.43 Å and 2/3 at 7.44 Å", "energy_meV_per_magnetic_atom": 0.1}]}, "structure": {"origin_choice": 2, "cell": {"a": 7.437, "b": 12.886, "c": 15.805}, "sites": [["U", "8a", 0.125, 0.125, 0.125], ["Ta", "8b", 0.125, 0.125, 0.625], ["Ta", "16g", 0.125, 0.125, 0.384], ["O", "16f", 0.125, 0.3285, 0.125], ["O", "16g", 0.125, 0.125, 0.006], ["O", "16g", 0.125, 0.125, 0.501], ["O", "32h", 0.0732, 0.2737, 0.8773]], "relaxed_in": "r²SCAN+U (U = 1 eV on uranium)", "starting_structure": "a calculated one from the Open Quantum Materials Database"}, "ground_state": {"method": "r²SCAN+U", "program": "dft", "energy_above_hull_meV_per_atom": 0}, "notes_on_the_results": {"notes": ["By their coarse meshes of k-points, the list's energies can be several meV off.", "The lowest orders that were compared lie within 1 meV per magnetic atom of each other, so in this method the crystal would order only below about 10 K, if at all, unless other pairs of spins couple more strongly.", "The magnetic order is undecided, since the lowest states are too close to rank with confidence. One of them has opposed spins and no net moment, and the values are for another.", "This is the lowest state found from seven collinear starts. The list's distances and energies, per U, are from rougher runs with fewer k-points, on the structure relaxed from parallel spins. The list leaves out further states, from +0.1 up.", "The electrons with a U may settle in several states, and this is the lowest that a search found in this cell."]}}